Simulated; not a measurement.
{"formula": "PtO2", "space_group": "Pnnm", "property": "self-trapping of a carrier as a small polaron", "of": {"carrier": "electron"}, "method": {"name": "r²SCAN supercell at one k-point, searched from several distortions in PBEsol, with the carrier's self-interaction avoided by taking its energy from an orbital of the distorted, neutral cell and its forces from a run with a twentieth of it", "program": "VASP 6.6.1, with our DFT code for the permittivities", "known_error": "In 34 cases in oxides and halides, of which only three were free holes, it agreed with measurement on whether a carrier traps itself."}, "notes": ["A starting distortion around a single atom was calculated for Pt, and for no other element.", "The values leave out spin–orbit coupling.", "The remaining notes are on the crystal's structure and ground state.", "The measured crystal that matches it was made under high pressure, and may be only metastable at normal pressure."], "caution": "The crystal's structure or ground state is in some doubt; see the notes after the results.", "structure": {"cell": {"a": 4.53, "b": 4.51, "c": 3.147}, "sites": [["Pt", "2a", 0, 0, 0], ["O", "4g", 0.2621, 0.3578, 0]], "relaxed_in": "r²SCAN", "starting_structure": "a measured one from the Crystallography Open Database"}, "values": {"trapping_energy_eV": 0.0}, "ground_state": {"method": "r²SCAN", "program": "our DFT code", "energy_above_hull_meV_per_atom": 0, "magnetic_order": "none"}, "notes_on_the_results": {"notes": ["The supercell has 78 atoms, and its images lie 9.6 Å apart. In that cell, at one mean-value k-point, away from Γ, VASP relaxed two starting distortions with PBEsol, in which none bound the electron, and then the likeliest of them with r²SCAN. In r²SCAN, at that k-point, the undistorted cell's lowest empty orbital is 70% on Pt and 30% on O, counting only what lies within spheres about the atoms, which would miss much of it if it is s-like.", "No self-trapped electron was found. From the likeliest starting structure it spread too far to count as localised in both functionals, even when the forces that it exerts on the atoms were artificially increased. So the trapping energy is given as 0. A large polaron, wider than the cell, isn't ruled out.", "The remaining notes are on the crystal's structure and ground state.", "In our tests on compounds of Rh, Ir, Pd, Pt or Au with oxygen or a halogen, so narrow a gap in r²SCAN was typically 45 to 65% narrower than HSE06's, which may itself be too wide."]}, "run_times": {"this_property": ["Our DFT code, r²SCAN single point (6 atoms, 175 k-points): 6 s on 4 vCPUs (AMD EPYC).", "Our DFT code, r²SCAN DFPT Γ-point phonons, permittivity and Born charges with their ground state (6 atoms, 350 k-points, further k-points of its own for the field's response): 16 s on 16 vCPUs (AMD EPYC).", "pydefect, finite-size charge corrections: 3 s on 4 vCPUs (AMD EPYC)."]}}